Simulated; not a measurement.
{"series": "Ions by the loss of Cp from MCp(CO)(NO), in the gas", "what_changes": "the central atom, M", "about": "These values are gathered from the members' own records, and the series may have further members that aren't given here. A pair of members is compared in the methods that have both. The methods disagree on it if two put it in opposite orders, each by more than any stated margin, and it's otherwise too close to tell if one is within that margin. Signs are counted likewise. A percentage is null where the mean size is within the margin. Agreement between methods doesn't show that they're right.", "quantities": [{"quantity": "the threshold at 0 K of dissociative attachment, with the electron on what is lost, in eV", "methods_and_checks": ["A threshold is the least energy that an electron has to bring for the parts at rest, with no barrier or resonance calculated, and a negative one means that the step gives out energy. Single points in PySCF, in a triple-zeta basis with diffuse functions (quadruple zeta for CCSD(T)), on ωB97X-D3(BJ) structures, with a shared spin–orbit shift and, unless the value is vertical, zero-point energy. A member may never have been made. Each ion has the lowest form that any start reached. Other isomers weren't searched for, and may lie lower. Thresholds of attachment aren't checked against measurements."], "members": [{"member": "e⁻ + CrCp(CO)(NO) → Cr(CO)(NO) + Cp⁻", "note": "In ωB97M-V, CrCp(CO)(NO) is a mixture of spins (⟨S²⟩ is 2.82, against 2.00 for a pure triplet), and no energy is corrected for that. In ωB97M-V, Cr(CO)(NO) is a mixture of spins (⟨S²⟩ is 5.35, against 3.75 for a pure quartet), and no energy is corrected for that.", "ωB97M-V": 1.84, "PBE0-D3(BJ)": 1.87, "r²SCAN-D4": 2.15, "B2GP-PLYP-D3(BJ)": 1.66}, {"member": "e⁻ + MoCp(CO)(NO) → Mo(CO)(NO) + Cp⁻", "note": "The double hybrid lies 1.00 eV outside the other functionals' range for this value. Either side may be wrong, as where one determinant describes a species badly. The quartet of Mo(CO)(NO) lies too close to its doublet to be sure of its spin. Its own record has more doubts.", "ωB97M-V": 2.79, "PBE0-D3(BJ)": 2.68, "r²SCAN-D4": 2.62, "B2GP-PLYP-D3(BJ)": 3.79}, {"member": "e⁻ + WCp(CO)(NO) → W(CO)(NO) + Cp⁻", "note": "The double hybrid lies 0.73 eV outside the other functionals' range for this value. Either side may be wrong, as where one determinant describes a species badly. The triplet of WCp(CO)(NO) lies too close to its singlet to be sure of its spin. Its own record has more doubts.", "ωB97M-V": 3.39, "PBE0-D3(BJ)": 3.26, "r²SCAN-D4": 3.16, "B2GP-PLYP-D3(BJ)": 4.12}], "agreement": {"margin": 0.05, "all methods": {"on_each_member's_sign": {"agree": 3, "disagree": 0}, "on_each_pair's_order": {"agree": 3, "disagree": 0}}, "PBE0-D3(BJ) against ωB97M-V": {"on_each_member's_sign": {"agree": 3, "disagree": 0}, "on_each_pair's_order": {"agree": 3, "disagree": 0}, "mean_difference": -0.07, "mean_absolute_difference_as_percent_of_the_mean_size": 3.4, "mean_absolute_difference_in_changes_between_members_as_percent_of_their_mean_size": 10.3}, "r²SCAN-D4 against ωB97M-V": {"on_each_member's_sign": {"agree": 3, "disagree": 0}, "on_each_pair's_order": {"agree": 3, "disagree": 0}, "mean_difference": -0.03, "mean_absolute_difference_as_percent_of_the_mean_size": 8.9, "mean_absolute_difference_in_changes_between_members_as_percent_of_their_mean_size": 34.8}, "B2GP-PLYP-D3(BJ) against ωB97M-V": {"on_each_member's_sign": {"agree": 3, "disagree": 0}, "on_each_pair's_order": {"agree": 3, "disagree": 0}, "mean_difference": 0.517, "mean_absolute_difference_as_percent_of_the_mean_size": 23.8, "mean_absolute_difference_in_changes_between_members_as_percent_of_their_mean_size": 76.1}}}, {"quantity": "the threshold at 0 K of dissociative ionisation, in eV", "methods_and_checks": ["A threshold is the least energy that an electron has to bring for the parts at rest, with no barrier or resonance calculated, and a negative one means that the step gives out energy. Single points in PySCF, in a triple-zeta basis with diffuse functions (quadruple zeta for CCSD(T)), on ωB97X-D3(BJ) structures, with a shared spin–orbit shift and, unless the value is vertical, zero-point energy. A member may never have been made. Each ion has the lowest form that any start reached. Other isomers weren't searched for, and may lie lower. The check that follows covers only the members that are marked as within it. On 16 measured thresholds of dissociative ionisation (of halomethanes, three hydrides and three carbonyls), ωB97M-V is off by a mean of 0.25 eV (2.1%), which passes the limit of 3% that was set beforehand, as do its trends."], "members": [{"member": "e⁻ + CrCp(CO)(NO) → Cr(CO)(NO)⁺ + Cp + 2 e⁻", "note": "In ωB97M-V, CrCp(CO)(NO) is a mixture of spins (⟨S²⟩ is 2.82, against 2.00 for a pure triplet), and no energy is corrected for that. In ωB97M-V, Cr(CO)(NO)⁺ is a mixture of spins (⟨S²⟩ is 6.83, against 6.00 for a pure quintet), and no energy is corrected for that.", "ωB97M-V": 10.59, "PBE0-D3(BJ)": 10.82, "r²SCAN-D4": 11.38, "B2GP-PLYP-D3(BJ)": 10.4}, {"member": "e⁻ + MoCp(CO)(NO) → Mo(CO)(NO)⁺ + Cp + 2 e⁻", "note": "The double hybrid lies 1.19 eV outside the other functionals' range for this value. Either side may be wrong, as where one determinant describes a species badly. In ωB97M-V, Mo(CO)(NO)⁺ is a mixture of spins (⟨S²⟩ is 2.25, against 2.00 for a pure triplet), and no energy is corrected for that.", "ωB97M-V": 11.46, "PBE0-D3(BJ)": 11.57, "r²SCAN-D4": 11.62, "B2GP-PLYP-D3(BJ)": 12.82}, {"member": "e⁻ + WCp(CO)(NO) → W(CO)(NO)⁺ + Cp + 2 e⁻", "note": "The methods disagree on the spin of W(CO)(NO)⁺: the singlet is lower in B2GP-PLYP-D3(BJ), by up to 0.35 eV. The relaxed W(CO)(NO)⁺ is taken as the triplet in every method. The double hybrid lies 1.04 eV outside the other functionals' range for this value. Either side may be wrong, as where one determinant describes a species badly. Its own record has more doubts.", "ωB97M-V": 12.37, "PBE0-D3(BJ)": 12.4, "r²SCAN-D4": 12.36, "B2GP-PLYP-D3(BJ)": 13.44}], "agreement": {"margin": 0.05, "all methods": {"on_each_member's_sign": {"agree": 3, "disagree": 0}, "on_each_pair's_order": {"agree": 3, "disagree": 0}}, "PBE0-D3(BJ) against ωB97M-V": {"on_each_member's_sign": {"agree": 3, "disagree": 0}, "on_each_pair's_order": {"agree": 3, "disagree": 0}, "mean_difference": 0.123, "mean_absolute_difference_as_percent_of_the_mean_size": 1.1, "mean_absolute_difference_in_changes_between_members_as_percent_of_their_mean_size": 11.2}, "r²SCAN-D4 against ωB97M-V": {"on_each_member's_sign": {"agree": 3, "disagree": 0}, "on_each_pair's_order": {"agree": 3, "disagree": 0}, "mean_difference": 0.313, "mean_absolute_difference_as_percent_of_the_mean_size": 2.8, "mean_absolute_difference_in_changes_between_members_as_percent_of_their_mean_size": 44.9}, "B2GP-PLYP-D3(BJ) against ωB97M-V": {"on_each_member's_sign": {"agree": 3, "disagree": 0}, "on_each_pair's_order": {"agree": 3, "disagree": 0}, "mean_difference": 0.747, "mean_absolute_difference_as_percent_of_the_mean_size": 7.6, "mean_absolute_difference_in_changes_between_members_as_percent_of_their_mean_size": 87.1}}}, {"quantity": "the threshold at 0 K of dissociative attachment, with the electron on what remains, in eV", "methods_and_checks": ["A threshold is the least energy that an electron has to bring for the parts at rest, with no barrier or resonance calculated, and a negative one means that the step gives out energy. Single points in PySCF, in a triple-zeta basis with diffuse functions (quadruple zeta for CCSD(T)), on ωB97X-D3(BJ) structures, with a shared spin–orbit shift and, unless the value is vertical, zero-point energy. A member may never have been made. Each ion has the lowest form that any start reached. Other isomers weren't searched for, and may lie lower. Thresholds of attachment aren't checked against measurements."], "members": [{"member": "e⁻ + CrCp(CO)(NO) → Cr(CO)(NO)⁻ + Cp", "note": "The methods disagree on the spin of Cr(CO)(NO)⁻: the quintet is lower in r²SCAN-D4, by up to 0.09 eV. The relaxed Cr(CO)(NO)⁻ is taken as the triplet in every method. In ωB97M-V, CrCp(CO)(NO) is a mixture of spins (⟨S²⟩ is 2.82, against 2.00 for a pure triplet), and no energy is corrected for that. Its own record has more doubts.", "ωB97M-V": 2.69, "PBE0-D3(BJ)": 2.62, "r²SCAN-D4": 2.88, "B2GP-PLYP-D3(BJ)": 2.68}, {"member": "e⁻ + MoCp(CO)(NO) → Mo(CO)(NO)⁻ + Cp", "note": "In ωB97M-V, Mo(CO)(NO)⁻ is a mixture of spins (⟨S²⟩ is 0.69, against 0.00 for a pure singlet), and no energy is corrected for that.", "ωB97M-V": 3.4, "PBE0-D3(BJ)": 3.2, "r²SCAN-D4": 3.05, "B2GP-PLYP-D3(BJ)": 3.67}, {"member": "e⁻ + WCp(CO)(NO) → W(CO)(NO)⁻ + Cp", "note": "The triplet of WCp(CO)(NO) lies too close to its singlet to be sure of its spin. In ωB97M-V, W(CO)(NO)⁻ is a mixture of spins (⟨S²⟩ is 0.30, against 0.00 for a pure singlet), and no energy is corrected for that.", "ωB97M-V": 3.38, "PBE0-D3(BJ)": 3.24, "r²SCAN-D4": 3.08, "B2GP-PLYP-D3(BJ)": 3.86}], "agreement": {"margin": 0.05, "all methods": {"on_each_member's_sign": {"agree": 3, "disagree": 0}, "on_each_pair's_order": {"agree": 2, "disagree": 0, "too_close_to_tell": 1}}, "PBE0-D3(BJ) against ωB97M-V": {"on_each_member's_sign": {"agree": 3, "disagree": 0}, "on_each_pair's_order": {"agree": 2, "disagree": 0, "too_close_to_tell": 1}, "mean_difference": -0.137, "mean_absolute_difference_as_percent_of_the_mean_size": 4.3, "mean_absolute_difference_in_changes_between_members_as_percent_of_their_mean_size": 18.3}, "r²SCAN-D4 against ωB97M-V": {"on_each_member's_sign": {"agree": 3, "disagree": 0}, "on_each_pair's_order": {"agree": 2, "disagree": 0, "too_close_to_tell": 1}, "mean_difference": -0.153, "mean_absolute_difference_as_percent_of_the_mean_size": 8.9, "mean_absolute_difference_in_changes_between_members_as_percent_of_their_mean_size": 76.1}, "B2GP-PLYP-D3(BJ) against ωB97M-V": {"on_each_member's_sign": {"agree": 3, "disagree": 0}, "on_each_pair's_order": {"agree": 2, "disagree": 0, "too_close_to_tell": 1}, "mean_difference": 0.247, "mean_absolute_difference_as_percent_of_the_mean_size": 8.0, "mean_absolute_difference_in_changes_between_members_as_percent_of_their_mean_size": 69.0}}}]}